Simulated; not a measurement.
{"formula": "Li3Zn2SbO6", "space_group": "C2/m", "property": "point defect", "of": {"defect": "Cu on Zn's site"}, "method": {"name": "r²SCAN supercell at one k-point, searched from several starting structures in PBEsol, corrected for its size, and set against HSE06's band edges", "program": "VASP 6.6.1, with our DFT code for the band edges and the permittivity, and pydefect 0.10.1 for the correction", "known_error": "Twenty-nine levels of Ti to Cu, nearly all in tetrahedral semiconductors, were 0.2 eV from measured ones on average, but both in gaps of over 3.5 eV were 0.8 too high; formation energies were 0.5 eV off for Schottky and Frenkel pairs, nearly all in halides, and a like calculation of neutral oxygen vacancies was 0.8 eV off."}, "notes": ["Charges from +1 to −3 were calculated, in a supercell of 96 atoms whose images lie 10.4 Å apart. There, at one mean-value k-point, away from Γ, VASP relaxed 17 defect structures with PBEsol, and then, with r²SCAN, the best at each charge that the defect held. A relaxation stops, often at its first step in the second functional, once it is predicted to gain under 4 meV more in the first or 8 meV in the second, and that gain is counted. One that runs out of steps may have up to 50 meV left. The size correction (after Kumagai and Oba) uses a static permittivity of 14 to 25 by axis.", "Each charge's spin was chosen at a k-point that splits degenerate levels, and in PBEsol unless another came close there, so a higher one may be the true one. Only the nearest neighbours are listed, so longer bonds may be left out.", "The remaining notes are on the crystal's structure and ground state.", "The gap in r²SCAN is typically 20 to 30% too narrow, by our tests."], "caution": "Some of these results are doubtful; see the notes after them.", "values": {"stable_charges": null, "transition_levels": null, "formation_energy_with_fermi_level_at_valence_band_top_eV": null, "formation_energy_with_fermi_level_in_mid_gap_eV": null}, "structure": {"cell": {"a": 5.246, "b": 9.035, "c": 5.181, "beta": 110.21}, "sites": [["Li", "2a", 0, 0, 0], ["Li", "4g", 0, 0.329, 0], ["Zn", "4h", 0, 0.1664, 0.5], ["Sb", "2d", 0, 0.5, 0.5], ["O", "4i", 0.263, 0, 0.7284], ["O", "8j", 0.235, 0.3425, 0.7356]], "relaxed_in": "r²SCAN", "starting_structure": "a calculated one from the Materials Project"}, "ground_state": {"method": "r²SCAN", "program": "our DFT code", "energy_above_hull_meV_per_atom": 13, "magnetic_order": "none"}, "notes_on_the_results": {"notes": ["The band edges are HSE06's, by our DFT code, 4.5 eV apart. Aligned by the mean electrostatic potential, HSE06's valence-band top lies 0.94 eV below r²SCAN's, and its conduction-band bottom 0.28 eV above r²SCAN's, whose gap is 3.33 eV with the supercell's settings. These values leave out spin–orbit coupling, which hardly changes the ground state's gap. Unless it is said below, a deep level stays put while those edges move, so its depth changes by that edge's shift.", "The defect's levels aren't settled, since at a charge of −1 a run didn't finish or didn't settle.", "The study goes on without counting those runs of the defect, so none of the numbers below is settled. As the Fermi level rises through the gap, the defect's charge goes from +1 to 0, then −1. (+1/0) lies 1.69 eV above the valence-band top and 2.85 eV below the conduction-band bottom. (0/−1) lies 3.56 eV above the valence-band top and 0.99 eV below the conduction-band bottom.", "At a charge of −1, it has 3 O at 2.03 to 2.06 Å, where Zn had 6 O at 2.11 to 2.14 Å (of which 3 O are now 2.48 to 2.54 Å away), and lies 0.5 Å off the site. At a charge of 0, with one unpaired electron and 66% of the atoms' spin on one Cu, it has 6 O at 2.02 to 2.31 Å, where Zn had 6 O at 2.11 to 2.14 Å. At a charge of +1, with two unpaired electrons and 48% of the atoms' spin on one Cu, it has 6 O at 2.01 to 2.04 Å, where Zn had 6 O at 2.11 to 2.14 Å.", "Formation energy, not settled: 0.27 eV with the Fermi level in mid-gap (−1.42 eV at the valence-band top and −0.72 eV at the conduction-band bottom), under the conditions of growth that favour the defect most, with chemical potentials, counted from the elements at 0 K, of 0.00 eV for Cu and −1.73 eV for Zn, in equilibrium with solid ZnO from the Materials Project and solid CuO from the Materials Project. Where the energy is below zero, the defect would form until it had moved the Fermi level. These energies put the crystal 13 meV per atom above its competing phases of other formulas, which is within the functional's error, so it is taken as level with them, which narrows the chemical potentials' range or fixes them.", "At a charge of +1 the defect can capture an electron from the conduction-band bottom, which frees 2.85 eV. Its luminescence isn't settled, since its levels aren't, so these numbers are only for information. The atoms then move, by 2.0 amu^½ Å in mass-weighted distance, and give 1.19 eV to phonons, so the emission peaks at 1.66 eV. Of that relaxation, 0.46 eV is the correction for the cell's size, mostly for the ions' polarisation beyond it. The motion and its forces are only those within the cell. By the forces that set off that motion, the phonons' mean energy is 60 meV, and so the Huang–Rhys factor is 20. That makes the band 0.63 eV wide at half its height in the cold, and 0.69 eV at 300 K. The two states' parabolas cross 0.58 eV up, which is the classical barrier to capture without light. Any error in HSE06's gap passes into these energies.", "At a charge of −1 at least one starting structure didn't settle, or rearranged the whole cell, and is left out. Where Cu has a partly filled d or f shell, its levels are less sure, since r²SCAN misplaces such a shell."]}, "run_times": {"this_property": ["Our DFT code, r²SCAN single point (12 atoms, 100 k-points): 9 s on 4 vCPUs (AMD EPYC).", "Our DFT code, HSE06 single point with band energies (12 atoms, 40 k-points, bands at 2 k-points): 23 s on 16 vCPUs (AMD EPYC).", "Our DFT code, r²SCAN single point with band energies (12 atoms, 180 k-points, bands at 4 k-points): 12 s on 4 vCPUs (AMD EPYC).", "Our DFT code, r²SCAN DFPT Γ-point phonons, permittivity and Born charges with their ground state (12 atoms, 100 k-points, further k-points of its own for the field's response): 21 s on 16 vCPUs (AMD EPYC).", "pydefect, finite-size charge corrections, 16 runs: 1 to 3 s each on 4 vCPUs (AMD EPYC), summing to 35 s.", "Its runs, timed or not, include those on the perfect crystal, and any on an element, but not those behind its hull of competing phases."]}}